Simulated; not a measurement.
{"formula": "NiRuPt6", "space_group": "C2/m", "property": "magnetocrystalline anisotropy and orbital moments", "method": {"name": "r²SCAN with spin–orbit coupling, in the projected form, by second variation, summed by tetrahedra, without the spins' canting", "program": "dft", "known_error": "On 20 ferromagnetic metals in our tests, given their measured structures and orders, it had the measured easy direction for 16 and the anisotropy constant within a factor of two for 10, but another order can reverse its sign. r²SCAN has no unique form for spins that can tilt. On 60 random magnets with small cells, in the DFT code but with smearing, older PAW data and coarser k-meshes, the spin–orbit part in its multicollinear form, which we trust less, differed from the projected form's by a median of 21%, and had the other sign for 6."}, "notes": ["The anisotropy field is 2K/M, the magnetic hardness is √(K/μ₀M²), and the bound on the energy product is for a coercivity as large as that field.", "The anisotropy is for 0 K, and includes the dipolar energy. We haven't tested the orbital moments against measurements.", "An element's sites are numbered as they come in the structure.", "The remaining notes are on the crystal's structure and ground state.", "The magnetic orders were compared without spin–orbit coupling, which is strong on Ru, and can change which is lowest.", "r²SCAN can give a metal moments that are too large, or that the real one lacks, and can choose the wrong order."], "caution": "Some of these results are doubtful; see the notes after them.", "values": {"anisotropy_constant_MJ_per_m3": 0.74, "anisotropy_energy_meV_per_magnetic_atom": 0.27, "easy_axis": "[0.44 0 1]", "hard_axis": "[1 0 −0.05]", "direction_is_clear_of_the_k_point_error": true, "anisotropy_field_T": 4.3, "magnetic_hardness_parameter": 2.23, "bound_on_the_energy_product_kJ_per_m3": 37, "spin_magnetisation_T": 0.43, "orbital_moments_μB": {"spins along [0.44 0 1]": {"Ni": 0.021, "Ru": 0.088, "Pt1": 0.021, "Pt2": 0.085, "Pt3": 0.042}, "spins along b": {"Ni": 0.015, "Ru": 0.081, "Pt1": 0.043, "Pt2": 0.066, "Pt3": 0.046}}}, "structure": {"cell": {"a": 8.703, "b": 3.883, "c": 7.802, "beta": 116.91}, "sites": [["Ni", "2a", 0, 0, 0], ["Ru", "2c", 0, 0, 0.5], ["Pt", "4i", 0.2491, 0, 0.3715], ["Pt", "4i", 0.2531, 0, 0.8786], ["Pt", "4i", 0.5002, 0, 0.2499]], "relaxed_in": "r²SCAN", "starting_structure": "a calculated one from the Alexandria database"}, "ground_state": {"method": "r²SCAN", "program": "dft", "energy_above_hull_meV_per_atom": 36, "magnetic_order": "ferromagnetic"}, "notes_on_the_results": {"notes": ["Spin–orbit coupling is added to the collinear state by second variation. In r²SCAN the spin moments within atomic spheres are Ni 1.10, Ru 1.63, Pt1 0.29, Pt2 0.33, Pt3 0.27 μB. The magnetic atoms are taken to be those of Ni and Ru.", "The easiest direction is [0.44 0 1]. Spins along b cost 0.272 meV per magnetic atom more, and along [1 0 −0.05], the hardest, 3.681. The barrier between the first two is K = 0.74 MJ/m³, to within about 0.17 from the k-points and how they are summed.", "In meV per magnetic atom, the energy along b less that along [0.44 0 1] is made of +0.160 from spin–orbit coupling in second variation with smearing, +0.112 from removing the smearing and +0.000 from the dipolar fields between the atoms (without a sample's shape). Half the change in each element's spin–orbit energy is Ni −0.066, Ru +0.249, Pt −0.546. That splits what two elements cause together equally between them, and would add up to the first part if second order were exact. Here the shares add up to −0.363, which is far from it, so they are at best a rough guide to which element causes the anisotropy.", "Orbital moments are means over a site's atoms, projected on orthogonalised (Löwdin) atomic orbitals, in second variation, and positive where parallel to the atom's spin.", "The elements' parts add up to far more than the first part, as second order isn't enough, so second variation may be far off a self-consistent result.", "The dipolar part is summed over the spin density of the run without spin–orbit coupling. It leaves out each atom's field on itself, taking an atom to be all the points that lie nearest to it.", "In its projected form, r²SCAN sees the spin density only along the direction that is being tested, so a tilt of the spins away from that direction has no exchange field. Symmetry lets the spins cant when they lie along some of these directions. The projected form leaves out the energy of that canting, which can exceed the whole anisotropy, and reverse its sign.", "The finest k-mesh has 10,125 points. The directions' energies are summed on it by tetrahedra, which have no smearing but converge more slowly with the k-mesh. The density, the spin and orbital moments and the elements' shares have a Gaussian smearing of 0.1 eV. The PAW data and the cutoff, of 627 eV, are the defaults of the DFT code."]}, "run_times": {"this_property": ["r²SCAN single point (8 atoms, 375 k-points, spin-polarised): 24 s on 8 vCPUs (Intel Xeon).", "NumPy and SciPy, dipolar sum over the spin density: 2 s on 8 vCPUs (Intel Xeon).", "r²SCAN single point with force-theorem magnetic anisotropy, continued from the converged state, 2 runs (8 atoms, 375 k-points, spin-polarised): 3.6 min (3,000-point k-mesh for the non-self-consistent bands) and 16 min (10,125-point k-mesh for the non-self-consistent bands) on 8 vCPUs (Intel Xeon).", "Together these used 2.6 vCPU-hours."]}}